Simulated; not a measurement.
{"formula": "SrCo2Al9", "space_group": "I4_1/amd", "property": "orbital make-up of the electronic states", "method": {"name": "r²SCAN, with Löwdin's projections of the states", "program": "our DFT code", "known_error": "In our tests on 61 crystals, our DFT code and VASP agreed within 0.05 eV on a centre and 1 point on a share nine times in ten, but another choice of orbitals often changes a share by 10 to 60% of itself, and typically moves a centre by 0.1 eV, or by 0.3 for an early metal's d and 0.7 for a metal's p."}, "notes": ["Our DFT code projects the states on free atoms' orbitals, made orthogonal by Löwdin's method, and our own script averages over energy, so counts and shares are approximate.", "A shell's centre is the mean energy of the middle 80% of its filled states, over all its element's atoms, and its marks are the means around their 10% and 90% points. Its count includes its share of the bonds, so a formally empty shell has one too.", "Energies are from the Fermi level, and states are counted down to −12 eV, or −17 for Al 3p. A shell may have gaps between its marks, so its centre is a mean and needn't be a level. Weight in a distant band can pull a mark far out, and the centre too.", "Densities of states are of both spins, and are converged to about 5%, except beside narrow peaks and in dips. Those at the Fermi level are averaged over about 0.1 eV, so beside a steep edge they take in its tail.", "The rest of the states lies in shells that aren't named, such as most elements' outer s, or in no orbital, as between the atoms. Most metals' empty p shells aren't projected on, so their neighbours' counts and shares take in part of that weight.", "The empty d shell of Sr is projected on for the shares, and not for the counts.", "The d shell of Sr is wide enough to take in part of the neighbours' states, so its weight at the Fermi level can be too high.", "The remaining notes are on the crystal's structure and ground state.", "r²SCAN puts the magnetic metals Cr, Fe and Co too low in energy beside many of their compounds, so one that has been made can seem unstable, most of all where that element is among its competing phases."], "caution": "The crystal's structure or ground state is in some doubt; see the notes after the results.", "values": {"filled_shells": {"Co 3d": {"electrons_per_atom": 8.1, "centre_eV": -1.94, "lower_mark_eV": -3.5, "upper_mark_eV": -0.9}, "Al 3p": {"electrons_per_atom": 2.3, "centre_eV": -4.13, "lower_mark_eV": -8.5, "upper_mark_eV": -1.1}}, "states_at_the_fermi_level_per_eV_per_atom": 0.45, "mean_states_per_eV_per_atom_in_ranges_from_the_fermi_level": {"−1.5 to 0 eV": 0.48, "−0.3 to 0 eV": 0.44, "0 to 0.3 eV": 0.41, "0 to 1.5 eV": 0.41}, "shares_at_the_fermi_level_percent": {"Al 3p": 43, "Co 3d": 30, "Sr 4d": 9, "the rest": 18}, "states_at_the_fermi_level_per_eV_per_atom_of_its_element": {"Sr 4d": 0.48, "Co 3d": 0.81, "Al 3p": 0.25}}, "structure": {"origin_choice": 2, "cell": {"a": 10.606, "c": 6.851}, "sites": [["Sr", "4a", 0, 0.75, 0.125], ["Co", "8d", 0, 0, 0.5], ["Al", "4b", 0, 0.25, 0.375], ["Al", "32i", 0.1233, 0.0518, 0.1946]], "relaxed_in": "r²SCAN", "starting_structure": "a calculated one from the Alexandria database"}, "ground_state": {"method": "r²SCAN", "program": "our DFT code", "energy_above_hull_meV_per_atom": 89, "magnetic_order": "none"}, "notes_on_the_results": {"notes": ["Within 1.5 eV of the Fermi level the density of states, per eV and atom and averaged over about 0.1 eV, is highest (0.98) at the lower end of that range. Within 1.5 eV of the Fermi level it is lowest (0.22) at −0.55 eV.", "The remaining notes are on the crystal's structure and ground state.", "The crystal lies 89 meV per atom above another structure of this formula, one from the Materials Project in space group P6/mmm."]}, "run_times": {"this_property": ["Our DFT code, r²SCAN single point with density of states, 2 runs (24 atoms, 6×6×6 k-mesh, 12×12×12 k-mesh for the density of states): 31 to 79 s each on 16 vCPUs.", "Of these, the runs added for the analysis of the shells (methods run: r²SCAN) used 21 vCPU-minutes.", "Of these, the runs added for the analysis of the Fermi level (methods run: r²SCAN) used 8.3 vCPU-minutes.", "A calculation may also rest on runs that weren't added for it."]}}